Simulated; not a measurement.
{"formula": "La2MgTiO6", "space_group": "R-3", "property": "refractive index and optical absorption", "method": {"name": "r²SCAN by independent particles, moved to HSE06's gap, without excitons, local fields, phonons or spin–orbit coupling", "program": "dft", "known_error": "In our tests on 54 crystals with direct gaps over 1.2 eV, it missed the refractive index measured below the gap by 3% on average, while Abbe numbers were about a quarter too high, and absorption near the edge was often only half the measured."}, "notes": ["r²SCAN misplaces the f levels of La, so the transitions from or to them are unreliable.", "The onsets share the error of HSE06's gap. In our tests on 35 oxides of early transition metals to which it gave over 4 eV, HSE06's gap was always wider than the measured one, mostly an edge of absorption, by 1.0 eV on average.", "The remaining notes are on the crystal's structure and ground state.", "In a wide-gap oxide of Ti, V, Nb, Ta, Mo or W, the gap in r²SCAN is typically 0 to 15% below the measured edge of absorption, by our tests."], "values": {"refractive_index_at_long_wavelengths": 2.12, "electronic_permittivity": 4.48, "refractive_index_at_589_nm": 2.17, "refractive_index_at_589_nm_by_polarisation": {"across c": 2.18, "along c": 2.13}, "birefringence_at_long_wavelengths": 0.055, "birefringence_at_589_nm": 0.057, "abbe_number": 33, "onset_of_direct_absorption_at_1_per_μm_eV": 5.08, "onset_above_band_gap_eV": 0.11, "onset_of_direct_absorption_at_10_per_μm_eV": 5.25, "direct_absorption_at_589_nm_per_μm": 0, "efficiency_of_an_ideal_solar_cell_0.5_μm_thick_by_direct_absorption_percent": 0.0}, "structure": {"cell": {"a": 5.591, "c": 13.459}, "sites": [["La", "6c", 0, 0, 0.2499], ["Mg", "3a", 0, 0, 0], ["Ti", "3b", 0, 0, 0.5], ["O", "18f", 0.0101, 0.4348, 0.2487]], "relaxed_in": "r²SCAN", "starting_structure": "a calculated one from the Open Quantum Materials Database"}, "ground_state": {"method": "r²SCAN", "program": "dft", "energy_above_hull_meV_per_atom": 6, "magnetic_order": "none"}, "notes_on_the_results": {"notes": ["Every transition is moved up by 1.25 eV, which makes the least direct gap 5.02 eV, as in HSE06. The band gap in HSE06 is 4.97 eV, and without phonons nothing is absorbed between the two.", "The transition across r²SCAN's least direct gap, at Γ, is weak: its Kane energy 2|p|²/m is 0.33 eV, as a mean over polarisations (0.00 across c and 0.99 along c). The first transition at that point whose mean Kane energy is 1 eV or more lies 1.18 eV higher.", "Some polarisation reaches 1 per μm at 5.03 eV, and at 5.17 eV all of them do, a spread of 0.13 eV. By axis, it is first reached at 5.17 eV across c and 5.03 eV along c.", "Up to 12 eV, the mean ε₂, smoothed by 0.1 eV, has peaks of 4.7 at 6.8 eV, 7.3 at 9.4 eV and 6.9 at 10.1 eV.", "The remaining notes are on the crystal's structure and ground state.", "The crystal lies 6 meV per atom above another structure of this formula, a measured one (COD 1521493) in space group P2_1/c."]}, "run_times": {"this_property": ["HSE06 single point with band energies (10 atoms, 50 k-points, bands at 2 k-points): 6 s on 16 vCPUs (AMD EPYC).", "r²SCAN single point with independent-particle optics, 2 runs (10 atoms, 5×5×5 k-mesh): 11 s (1 k-point for the optics, 46 empty bands) and 4.0 min (57 empty bands, k·p interpolation between the k-points) on 4 vCPUs (AMD EPYC).", "Together these used 18 vCPU-minutes."]}}